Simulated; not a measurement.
{"formula": "Ca2MgRhO6", "space_group": "P2_1/c", "property": "magnetic ground state among collinear orders", "method": {"name": "r²SCAN", "program": "dft", "known_error": "On insulators without a U in our tests, it told rightly whether a magnet has a net moment or is an antiferromagnet in 124 of 135, missed measured ordered moments by 0.4 μB on average, and gave an order to 9 of 22 that really have none. Its competing phases and elements may have used one too. Put on one zero, their energies agreed within 0.13 meV per atom in nine of ten, but about one magnetic run in fifty ended in another state."}, "notes": ["The moments are spins alone, and a site's is that within a sphere whose radius is about 0.4 of its atom's shortest bond. That holds only a third to three quarters of a 4d or 5d ion's spin.", "A label such as O1 counts that element's sites, in the structure's order."], "caution": "Some of these results are doubtful; see the notes after them.", "structure": {"cell": {"a": 5.367, "b": 5.535, "c": 9.337, "beta": 124.97}, "sites": [["Ca", "4e", 0.2618, 0.0562, 0.7487], ["Mg", "2a", 0, 0, 0], ["Rh", "2d", 0.5, 0, 0.5], ["O", "4e", 0.1692, 0.0252, 0.258], ["O", "4e", 0.2551, 0.6958, 0.0445], ["O", "4e", 0.3562, 0.2135, 0.0484]], "relaxed_in": "r²SCAN", "starting_structure": "a calculated one from the Alexandria database"}, "values": {"magnetic_order": "antiferromagnetic", "kind_of_order_is_decided_in_this_method": true, "net_moment_μB_per_formula_unit": 0.0, "site_moments_μB": {"Rh": [1.21, -1.21], "O1": [0.18, -0.18], "O2": [0.17, -0.17], "O3": [0.18, -0.18, 0.14, -0.14]}, "list_of_orders": [{"order": "the ground state's order (spins opposed in all of the Rh–Rh pairs at 5.37 Å, half at 5.43 Å and all at 5.55 Å)", "energy_meV_per_magnetic_atom": -35}, {"order": "spins opposed in none of the Rh–Rh pairs at 5.37 Å, all at 5.43 Å and none at 5.55 Å", "energy_meV_per_magnetic_atom": -34}, {"order": "spins opposed in none of the Rh–Rh pairs at 5.37 Å, half at 5.43 Å and all at 5.55 Å", "energy_meV_per_magnetic_atom": -31}, {"order": "spins opposed in all of the Rh–Rh pairs at 5.37 Å, half at 5.43 Å and none at 5.55 Å", "energy_meV_per_magnetic_atom": -26}, {"order": "parallel spins", "energy_meV_per_magnetic_atom": 0}]}, "ground_state": {"method": "r²SCAN", "program": "dft", "energy_above_hull_meV_per_atom": 23}, "notes_on_the_results": {"notes": ["By their coarse meshes of k-points, the list's energies can be several meV off.", "Spins are opposed in all of the Rh–Rh pairs at 5.37 Å and in half at 5.43 Å. The spins form alternating (1 1 −1) layers, 3.9 Å apart.", "This is the lowest state found from nine collinear starts. The list's distances and energies, per Rh, are from rougher runs with fewer k-points, on the structure relaxed from parallel spins. With the two compared states relaxed and with the full k-points, this state lies 35 meV per Rh below parallel spins. The list leaves out further states, from −19.4 up.", "Without a U, the gap in r²SCAN of a compound with moments on an open d shell can be several times too narrow.", "The ground state leaves out spin–orbit coupling, which is strong on Rh, and can change or remove the moments, and with them the order and any gap."]}}